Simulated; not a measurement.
{"formula": "Ca6Ag2Au", "space_group": "Immm", "property": "electric field gradients and quadrupole couplings", "method": {"name": "r²SCAN", "program": "dft", "known_error": "These runs use's own PAW data, which differ from the ground state's."}, "notes": ["The gradients are for atoms at rest. Vzz is the tensor's principal value of largest size. A coupling is the size of eQVzz/h, for the isotope's tabulated quadrupole moment Q (Stone, IAEA, INDC(NDS)-0833, 2021). A site's number counts its element's sites in the structure's order.", "Spin–orbit coupling is left out, which can move the gradients at and beside Au. In our tests it moved some heavy elements' by next to nothing, and Bi's in Bi₂Se₃ by over half."], "caution": "Some of these results are doubtful; see the notes after them.", "structure": {"cell": {"a": 9.904, "b": 10.258, "c": 10.716}, "sites": [["Ca", "8l", 0, 0.3109, 0.2483], ["Ca", "8m", 0.2058, 0, 0.1662], ["Ca", "8n", 0.2673, 0.3271, 0], ["Ag", "4g", 0, 0.1498, 0], ["Ag", "4i", 0, 0, 0.372], ["Au", "2b", 0, 0.5, 0.5], ["Au", "2d", 0.5, 0, 0.5]], "relaxed_in": "r²SCAN", "starting_structure": "a calculated one from the Alexandria database"}, "values": {"sites": {"Ca1": {"Vzz_1e21_V_per_m2": 1.59, "asymmetry": 0.52, "isotope": "43Ca", "quadrupole_coupling_size_MHz": 1.57, "highest_NQR_line_MHz": 0.327}, "Ca2": {"Vzz_1e21_V_per_m2": -0.97, "asymmetry": 0.14, "isotope": "43Ca", "quadrupole_coupling_size_MHz": 0.956, "highest_NQR_line_MHz": 0.204}, "Ca3": {"Vzz_1e21_V_per_m2": -1.3, "asymmetry": 0.1, "isotope": "43Ca", "quadrupole_coupling_size_MHz": 1.29, "highest_NQR_line_MHz": 0.275}, "Ag1": {"Vzz_1e21_V_per_m2": -3.64, "asymmetry": 0.87}, "Ag2": {"Vzz_1e21_V_per_m2": 3.87, "asymmetry": 0.15}, "Au1": {"Vzz_1e21_V_per_m2": -5.87, "asymmetry": 0.5, "Vzz_axis": "along a", "isotope": "197Au", "quadrupole_coupling_size_MHz": 77.6, "highest_NQR_line_MHz": 40.4}, "Au2": {"Vzz_1e21_V_per_m2": -8.92, "asymmetry": 0.65, "Vzz_axis": "along c", "isotope": "197Au", "quadrupole_coupling_size_MHz": 118, "highest_NQR_line_MHz": 63.0}}}, "ground_state": {"method": "r²SCAN", "program": "dft", "energy_above_hull_meV_per_atom": 74, "magnetic_order": "none"}, "notes_on_the_results": {"notes": ["At Au1, a coarser mesh of k-points changes the gradient by 9%.", "By Löwdin's projections in the DFT code, Au1's d orbitals hold 9.73 electrons, and dxy + dx²−y² − (dxz + dyz)/2 − dz² is 0.00, with z along the axis of Vzz; Au2's d orbitals hold 9.71 electrons, and dxy + dx²−y² − (dxz + dyz)/2 − dz² is 0.00, with z along the axis of Vzz. These counts move charge from anions to cations, so they compare only between sites with like neighbours, and to about 0.03 electron. A positive imbalance makes Vzz more positive, but uneven p orbitals, which aren't counted, often outweigh it.", "The gradient at Au1 and Au2 is less sure than the known error says. Those of linear gold(I) were 11 to 38% too small, and those of square-planar gold(III) up to 1.9 mm/s off, most of all where the measured one is near zero.", "At Ca1, Ca2, Ca3, Ag1 and Ag2, a coarser mesh of k-points may change the gradient by up to a quarter, or by 0.04 × 10²¹ V/m² where it is small.", "Where the asymmetry is near 1, Vzz's sign and axis say little."]}, "run_times": {"this_property": ["r²SCAN single point with electric field gradients (18 atoms, 7×7×7 k-mesh): 3.2 min on 4 vCPUs (Intel Xeon).", "r²SCAN single point with electric field gradients on a coarser k-mesh as a check (18 atoms, 192 k-points): 2.8 min on 4 vCPUs (Intel Xeon).", "r²SCAN single point (18 atoms, 192 k-points, spin-polarised): 2.6 min on 16 vCPUs (Intel Xeon).", "Together these used 66 vCPU-minutes."]}}